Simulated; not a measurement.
{"property": "capture of carriers at a defect's level", "host": "zinc-blende CdTe", "formula": "CdTe", "space_group": "F-43m", "defect": "Ru on a site of Cd", "symbol": "Ru_Cd", "level": "(0/-1)", "series": ["Capture at the levels of Ru_Cd in zinc-blende CdTe", "Capture at the (0/-1) level of Ru_Cd in zinc-blende CdTe, alone and with a neighbouring defect", "Capture at the (0/-1) level of defects on a site of Cd in zinc-blende CdTe", "Capture at the (0/-1) level of Ru on a cation's site, in several hosts"], "method": "Every value is calculated by DFT, and not measured, in our plane-wave PAW DFT code. Each is under its method's name: the screened hybrid HSE06; DD-r²SCAN, which is r²SCAN with a share of 1/ε∞ = 0.133 of unscreened exact exchange; the middle-range hybrid HISS; or plain r²SCAN, whose gap is too narrow. The cell has 216 sites, on r²SCAN's lattice, with one mean-value k-point and smooth cutoffs centred on 360 eV (HSE06 and HISS) and 540 eV (DD-r²SCAN and r²SCAN). The defect's runs and the band edges take large frozen cores for Cd and Te. Each charge's start came from a search of many sites, shapes and spins in r²SCAN and HSE06. HSE06 relaxed those starts. To find two states that a downhill path joins, one charge's structure is then given the other charge and relaxed. Each method relaxed both states at those spins, and followed each along the line through the minima, with closed shells kept unpolarised. Lower electronic states were searched for at both minima's structures, and not at the other points. The points take a looser SCF tolerance than the default, which moved a test's energy by under 0.2 meV. Where the carrier leaves its orbital on the defect, the difference of the two curves is extended as a straight line. Levels have Kumagai and Oba's correction (Phys. Rev. B 89, 195205), and count from that method's own band edges. The ions beyond the cell are added, as a second vibration that a point charge displaces, to the relaxation energies, Huang–Rhys factors, light, barriers and cross-sections. Cross-sections follow Alkauskas, Yan and Van de Walle (Phys. Rev. B 90, 075202), on each method's anharmonic curves. All take HSE06's electron–phonon coupling with the bands within 26 meV of the edge, uncorrected for the cell's charge, and a point charge's Sommerfeld factor at HSE06's harmonic mean mass. That analysis is by our own code. There is no spin–orbit coupling, dispersion term, vibrational entropy or narrowing of the gap by vibrations.", "lab_check": {"result": "This kind missed most of the marks that were set before it was compared with measurements. Only its levels passed. The figures are HSE06's, mostly for Si, Ge and GaN, and no gate oxide or silicon nitride was checked.", "levels": "Passed in HSE06 and DD-r²SCAN, and missed in the other two. 55 of 57 were found, and missed by 0.13 eV on average (10% of the gap), and by up to 0.67. DD-r²SCAN's missed by 0.13, HISS's by 0.18 and r²SCAN's by 0.28. Differences within a host missed by 0.14 eV, which is 90% of their mean size, though those over 0.2 eV had the right sign in 93% of pairs. The only three in oxides (Ga₂O₃ and ZnO) were all about 0.4 eV too shallow (34 to 71% of their depth). HSE06's gaps of GaN and AlN are 8% too narrow, and the other hybrids' 5 to 16% too wide. Oxides' gaps may be further off.", "relaxation_energies": "Missed. 20 were too large by 0.17 eV on average (53% of the measured mean), as an offset and not a factor, and the other hybrids' were larger still. In GaN about 0.07 eV of that comes from how the measured ones are defined. Changes within a host were good to 28%, and those over 0.1 eV had the right sign in 96% of pairs. Ten phonon energies were 37% too low, largely as they leave out the ions beyond the cell.", "light": "Missed. All 16 energies were too low, by 0.45 eV on average (17%; DD-r²SCAN's missed by 12% and HISS's by 11%) and by up to 1.3 in ZnO, though changes over 0.2 eV within a host all had the right sign. Ten widths in GaN were within 11% on average, but their order was unreliable.", "cross_sections": "Missed badly. 30 of 44 got a value. The 16 that release under three times their relaxation energy were off by a median factor of 10, and by up to 10⁵. The other 14 were off by a median factor of about 6,000, and by up to 10¹⁰ or more, nearly all too low, as were all 7 at attractive centres.", "barriers": "Missed. The cross-sections' own had a value for only 11, which missed by 0.02 eV on average, or as much as their size. Of the 16 classical barriers on the curves, 8 were under 0.1 eV, and the rest were 0.12 to 2.3 eV. So a high barrier or a small cross-section here doesn't show that the real capture is slow."}, "known_error": "A random sample, of 69 levels of 25 defects, was repeated in HSE06 in a cell about twice as large, at one k-point. In gaps over 2 eV the levels moved by 0.3% of the gap on average, the relaxation energies by 1.5% of their mean and the barriers by 5% of theirs. In narrower gaps those were 1.3%, 7% and 27%, the last mostly in a few cases. Cross-sections typically moved under twofold, but at worst by over 10⁵ (in Ge). By the later, fuller set of those repeats, about one in nine distances between the minima, and one in seven Huang–Rhys factors, moved by 10% or more. Searching 26 crossings in all coordinates changed their barriers by about 20% of their mean, and lowered 5 by over 0.1 eV. In a small cell, VASP's HSE06 repeated 172 sums of the two relaxation energies to 0.3% of their mean in the wider gaps, and to 0.5% in the narrower. In one more it ended in another electronic state, and was 55% higher. A barrier that rests on an extended curve is rough. Searching 47 defects again, with three times the random moves, found a state that was over 0.1 eV lower at 5 of their 154 stable charges (3%), all in oxides.", "definitions": "Q is the mass-weighted distance along the straight line from the higher charge's minimum (x = 0) to the lower's (x = 1). A charge's relaxation energy is its energy at the other's structure above its own minimum. Its phonon energy is from the cell's curvature along Q about that minimum, and its Huang–Rhys factor counts the phonons in its relaxation. A barrier on the curves is the least classical energy at which the two states meet, with the carrier at its band's edge. Tunnelling or a crossing off the line can make a real activation energy far lower, and a repulsive centre's field adds to it. Marcus's is (released − λ)²/4λ, for the mean relaxation energy λ, where the two are within twofold. A capture is inverted if it releases more than the final charge's relaxation energy. Light's energies are vertical ones, between the level and that band's edge. They're given where they lie in the gap and both charges keep the carrier on the defect, and don't show that it glows. A width is at half height, for a Gaussian. It takes one vibration along the line for all those in the cell, and so is narrower than they would give wherever soft and stiff ones both take part. A cross-section is for direct capture by many phonons alone, into one final structure, and is the coefficient over √(3kT/m), with the density-of-states mass. It leaves out capture through excited or hydrogen-like states, other vibrations, Auger capture and light, so a real one can be far larger. The carrier is taken to be in its band, though many oxides trap holes by themselves. A host's atom between the sites, with an empty site beside it, has sometimes just swung aside by about 1 Å, with its bonds whole. A small v is a vacancy.", "band_gap_eV": {"HSE06": 1.51, "DD-r²SCAN": 1.8, "HISS": 1.85, "r²SCAN": 1.17}, "level_above_valence_band_eV": {"HSE06": 1.13, "DD-r²SCAN": 1.28, "HISS": 1.32, "r²SCAN": 0.91}, "distance_between_the_minima_u½Å": {"HSE06": 2.25, "DD-r²SCAN": 2.26, "HISS": 2.21, "r²SCAN": 2.19}, "longest_move_of_an_atom_Å": {"HSE06": 0.05, "DD-r²SCAN": 0.05, "HISS": 0.05, "r²SCAN": 0.05}, "part_of_each_relaxation_energy_from_ions_beyond_the_cell_eV": 0.04, "states": [{"charge": 0, "net_spin_μB": 4, "structure_in_HSE06": "One Ru lies on a 4-fold site of Cd, with 4 Te at 2.73 Å.", "relaxation_energy_eV": {"HSE06": 0.13, "DD-r²SCAN": 0.13, "HISS": 0.14, "r²SCAN": 0.12}, "phonon_energy_meV": {"HSE06": 12, "DD-r²SCAN": 12, "HISS": 13, "r²SCAN": 12}, "Huang_Rhys_factor": {"HSE06": 9.6, "DD-r²SCAN": 9.7, "HISS": 9.7, "r²SCAN": 9.0}}, {"charge": -1, "net_spin_μB": 3, "structure_in_HSE06": "One Ru lies on a 4-fold site of Cd, with 4 Te at 2.71 Å.", "relaxation_energy_eV": {"HSE06": 0.14, "DD-r²SCAN": 0.14, "HISS": 0.14, "r²SCAN": 0.13}, "phonon_energy_meV": {"HSE06": 13, "DD-r²SCAN": 13, "HISS": 13, "r²SCAN": 12}, "Huang_Rhys_factor": {"HSE06": 9.5, "DD-r²SCAN": 9.7, "HISS": 9.6, "r²SCAN": 8.9}}], "electron_capture": {"reaction": "Ru_Cd(0) + e⁻ → Ru_Cd(-1)", "centre": "neutral", "energy_released_eV": {"HSE06": 0.38, "DD-r²SCAN": 0.52, "HISS": 0.53, "r²SCAN": 0.26}, "barrier_on_the_curves_eV": {"HSE06": 0.11, "DD-r²SCAN": 0.25, "HISS": 0.26, "r²SCAN": 0.04}, "Marcus's_barrier_eV": {"HSE06": 0.11, "DD-r²SCAN": 0.27, "HISS": 0.27, "r²SCAN": 0.04}, "emitted_light_eV": {"HSE06": 0.24, "DD-r²SCAN": 0.38, "HISS": 0.39, "r²SCAN": 0.14}, "its_width_at_0_K_eV": {"HSE06": 0.11, "DD-r²SCAN": 0.11, "HISS": 0.11, "r²SCAN": 0.1}, "absorbed_light_that_frees_the_carrier_eV": {"HSE06": 0.51, "DD-r²SCAN": 0.65, "HISS": 0.67, "r²SCAN": 0.39}, "doubts_on_the_cross_section": "With the coupling at Ru_Cd(0) instead, HSE06 gives 1.2e-18 cm².", "direct_multiphonon_cross_section_at_300_K_cm²": {"HSE06": 3.8e-20, "DD-r²SCAN": 4.4e-22, "HISS": 3.7e-22, "r²SCAN": 3e-19}, "its_range_among_the_hybrids_in_decades": 2.0, "in_HSE06": {"coupling_eV_per_u½Å": 0.0001, "coupling_taken_at": "Ru_Cd(-1)", "Sommerfeld_factor_at_300_K": 1.0, "coefficient_at_300_K_cm³_per_s": 1.4e-12, "cross_section_cm²": {"150 K": 4.6e-21, "450 K": 8.8e-20}, "its_activation_energy_near_300_K_eV": 0.06}}, "hole_capture": {"reaction": "Ru_Cd(-1) + h⁺ → Ru_Cd(0)", "centre": "attractive", "energy_released_eV": {"HSE06": 1.13, "DD-r²SCAN": 1.28, "HISS": 1.32, "r²SCAN": 0.91}, "barrier_on_the_curves_eV": {"HSE06": 2.09, "DD-r²SCAN": "over 2.5", "HISS": "over 2.5", "r²SCAN": 1.38}, "Marcus's_barrier_eV": {"HSE06": 1.87, "DD-r²SCAN": 2.42, "HISS": 2.47, "r²SCAN": 1.23}, "emitted_light_eV": {"HSE06": 1.0, "DD-r²SCAN": 1.15, "HISS": 1.18, "r²SCAN": 0.78}, "its_width_at_0_K_eV": {"HSE06": 0.1, "DD-r²SCAN": 0.1, "HISS": 0.11, "r²SCAN": 0.1}, "absorbed_light_that_frees_the_carrier_eV": {"HSE06": 1.27, "DD-r²SCAN": 1.42, "HISS": 1.46, "r²SCAN": 1.03}, "doubts_on_the_cross_section": "In HSE06 the capture releases over three times its relaxation energy, where one vibration gives far too little, and other routes usually take over. The coupling along the line is very weak, as it is where symmetry forbids it, so other vibrations, or a band just past the edge, may carry the capture. An attractive centre often captures much faster through its hydrogen-like states.", "direct_multiphonon_cross_section_at_300_K_cm²": {"HSE06": "under 1e-24", "DD-r²SCAN": "under 1e-24", "HISS": "under 1e-24", "r²SCAN": "under 1e-24"}, "in_HSE06": {"coupling_eV_per_u½Å": 0.0, "coupling_taken_at": "Ru_Cd(0)", "Sommerfeld_factor_at_300_K": 7.1}}, "agreement_between_methods": {"the_level_lies": {"in the gap's upper half": "HSE06, DD-r²SCAN, HISS and r²SCAN"}, "the_lower_barrier_on_the_curves_is": {"the electron's": "HSE06, DD-r²SCAN, HISS and r²SCAN"}, "the_electron's_capture_is": {"inverted": "HSE06, DD-r²SCAN, HISS and r²SCAN"}, "the_hole's_capture_is": {"inverted": "HSE06, DD-r²SCAN, HISS and r²SCAN"}, "range_of_λ_among_the_hybrids_as_percent_of_its_mean": 5}, "atoms_in_HSE06": {"orbital_that_takes_the_carrier": "By Löwdin's projections at x = 0.5 and one k-point, which can make like atoms differ, it has 84% on Ru1 (mostly d), and 0% on the half of the atoms that is furthest from the defect.", "bonds_and_near_distances_that_change_most_Å_from_0_to_-1": ["Cd2–Te2 2.860 → 2.809", "Cd3–Te1 2.860 → 2.809", "Cd4–Te4 2.860 → 2.810", "Cd1–Te3 2.859 → 2.809", "Cd6–Te3 2.846 → 2.809", "Cd8–Te4 2.846 → 2.809"], "columns": "atom | place at x = 0, in Å from the defect's middle | move to x = 1, in Å | moments at x = 0 and 1, in μB | Bader charges likewise", "nearest_atoms": ["Ru1 | 0.00 0.00 0.00 | 0.00 0.00 0.00 | 2.97 2.35 | 0.44 0.18", "Te1 | 1.58 1.58 1.57 | -0.02 -0.01 -0.01 | 0.16 0.09 | -0.58 -0.55", "Te2 | 1.58 -1.57 -1.58 | -0.02 0.01 0.01 | 0.16 0.09 | -0.58 -0.55", "Te3 | -1.59 -1.57 1.57 | 0.02 0.01 -0.01 | 0.16 0.09 | -0.58 -0.55", "Te4 | -1.59 1.57 -1.57 | 0.02 -0.01 0.01 | 0.16 0.09 | -0.58 -0.55", "Cd1 | 0.00 -3.25 3.25 | -0.04 0.02 -0.02 | 0.02 0.01 | 0.63 0.61", "Cd2 | 0.00 -3.25 -3.26 | 0.04 0.02 0.02 | 0.02 0.01 | 0.63 0.61", "Cd3 | 0.00 3.26 3.25 | 0.04 -0.02 -0.02 | 0.02 0.01 | 0.63 0.61", "Cd4 | 0.00 3.26 -3.26 | -0.04 -0.02 0.02 | 0.02 0.01 | 0.63 0.61", "Cd5 | 3.26 3.26 0.00 | -0.03 -0.03 0.04 | 0.01 0.01 | 0.62 0.61", "Cd6 | -3.26 0.00 3.26 | 0.03 -0.04 -0.03 | 0.01 0.01 | 0.62 0.61", "Cd7 | -3.26 -3.26 0.00 | 0.03 0.03 0.04 | 0.01 0.01 | 0.62 0.61", "Cd8 | -3.26 3.26 -0.01 | 0.03 -0.03 -0.04 | 0.01 0.01 | 0.62 0.61"]}, "curves_in_HSE06": {"columns": "x | Q in u½Å | the cell's energy in eV above its own minimum, of Ru_Cd(0) | of Ru_Cd(-1). Brackets mark a point that the curve leaves out, as one charge's electrons are changing their state there or before it, and a dash one that wasn't obtained.", "points": ["-5.90 | -13.28 | 2.575 | 3.685", "-4.20 | -9.47 | 1.380 | 2.219", "-2.67 | -6.01 | 0.583 | 1.160", "-1.25 | -2.81 | 0.133 | 0.456", "0.00 | 0.00 | 0.000 | 0.094", "0.25 | 0.56 | 0.006 | 0.053", "0.50 | 1.13 | 0.023 | 0.024", "0.75 | 1.69 | 0.051 | 0.006", "1.00 | 2.25 | 0.091 | 0.000", "2.21 | 4.97 | 0.463 | 0.147", "3.43 | 7.71 | 1.156 | 0.614", "4.61 | 10.39 | 2.171 | 1.414", "5.83 | 13.11 | 3.584 | 2.616"]}, "repeats": {"HSE06_in_64_sites_at_one_k_point": {"level_above_valence_band_eV": 1.13, "distance_u½Å": 1.87, "relaxation_energies_eV": [0.13, 0.13], "barriers_eV": {"electron": 0.11, "hole": 2.05}, "sum_of_that_cell's_own_two_relaxation_energies_at_those_structures_eV": {"HSE06 in our DFT code": 0.141, "HSE06 in VASP 6.6.1, at 600 eV": 0.148, "the RPA on HSE06's orbitals, in our DFT code, for which one k-point is rough, above all in a narrow gap": "no result"}}, "HSE06_in_304_sites_at_one_k_point": {"level_above_valence_band_eV": 1.13, "distance_u½Å": 2.44, "relaxation_energies_eV": [0.13, 0.14], "barriers_eV": {"electron": 0.1, "hole": 2.06}, "cross_sections_at_300_K_cm²": {"electron": 1.3e-18, "hole": "under 1e-24"}}}, "host_crystal": {"primitive_cell_Å": ["3.2787 -3.2787 0.0000", "-3.2787 0.0000 -3.2787", "3.2787 3.2787 0.0000"], "supercell_matrix": [[-3, -6, -3], [-3, 0, 3], [-3, 0, -3]], "nearest_image_Å": 19.7, "means_over_directions_in_r²SCAN": {"optical_permittivity": 7.52, "static_permittivity": 10.7, "mean_longitudinal_optical_phonon_meV": 20}, "masses_of_one_band_and_valley_in_HSE06": {"electron": {"density_of_states": 0.097, "harmonic_mean": 0.097}, "hole": {"density_of_states": 0.79, "harmonic_mean": 0.22}}}, "run_times": ["HSE06 relaxation and search for lower electronic states in our DFT code, 3 runs (216 atoms): 63 to 200 s each on one H100.", "HSE06 in our DFT code: both charges' relaxations, the points of both curves, and the searches for lower electronic states, 3 runs (64 to 304 atoms): 188 to 1,379 s each on one H100.", "HSE06 relaxation of the perfect supercell, and band edges in the primitive cell, in our DFT code, 3 runs (64 to 304 atoms): 21 to 24 s each on one H100.", "HSE06 electron–phonon couplings with the band edges in our DFT code, 2 runs (216 to 304 atoms): 735 to 966 s each on one H100.", "DD-r²SCAN in our DFT code: both charges' relaxations, the points of both curves, and the searches for lower electronic states (216 atoms): 1,982 s on one H100.", "DD-r²SCAN relaxation of the perfect supercell, and band edges in the primitive cell, in our DFT code (216 atoms): 25 s on one H100.", "HISS in our DFT code: both charges' relaxations, the points of both curves, and the searches for lower electronic states (216 atoms): 1,047 s on one H100.", "HISS relaxation of the perfect supercell, and band edges in the primitive cell, in our DFT code (216 atoms): 56 s on one H100.", "r²SCAN in our DFT code: both charges' relaxations, the points of both curves, and the searches for lower electronic states (216 atoms): 6,408 s on 32 vCPUs (AMD EPYC).", "r²SCAN relaxation of the perfect supercell, and band edges in the primitive cell, in our DFT code (216 atoms): 107 s on 32 vCPUs (Intel Xeon)."]}